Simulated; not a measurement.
{"formula": "Zn2MnWO6", "space_group": "R3", "property": "relaxed structure and formation energy", "method": {"name": "r²SCAN+U (U = 1.7 eV on Mn and 3 eV on W)", "program": "dft", "known_error": "On oxides and halides with a U in our tests, it missed measured formation enthalpies by 0.03 eV per atom and volumes by 1% on average. Its competing phases and elements may have used any of our builds. Put on one zero, their energies agreed within 0.13 meV per atom in nine of ten, but about one magnetic run in fifty ended in another state."}, "notes": ["A learned potential took the relaxation's first steps, and DFT finished it. No distortion of lower symmetry was looked for, except any that an order of spins or orbitals brings, so the crystal may be unstable against one.", "The values with spin–orbit coupling rest on a further run, with no atom moved and the spins started along c. All the others leave it out.", "The hull is built from a list of measured and predicted phases of these elements, in the same method. Most of those were relaxed by a learned potential and then loosely by DFT, which in a few left the potential's cell as it was.", "The energies of the metals with a U, and of O₂, F₂ and Cl₂, each have a shift that is fitted to measured formation enthalpies.", "A label such as Zn1 counts that element's sites, in the structure's order.", "The formation energy is relative to hcp Zn, Mn's fitted energy, W's fitted energy and O₂'s fitted energy.", "The relaxed crystal is itself among the listed phases, one from the Materials Project.", "Its gap is called direct or indirect in the zone of the magnetic cell, which is twice as large as the crystal's primitive cell and folds its bands.", "The formation energy isn't corrected for spin–orbit coupling.", "In our tests on oxides of divalent Mn or Ni, the gap in r²SCAN with a U was mostly too narrow, by up to 1.8 eV.", "r²SCAN+U can choose the wrong magnetic order, or give one to a crystal that really has none."], "structure": {"cell": {"a": 5.234, "c": 14.009}, "sites": [["Zn", "3a", 0, 0, 0], ["Zn", "3a", 0, 0, 0.4658], ["Mn", "3a", 0, 0, 0.7109], ["W", "3a", 0, 0, 0.2113], ["O", "9b", 0.0148, 0.6993, 0.2764], ["O", "9b", 0.0487, 0.3774, 0.7814]], "relaxed_in": "r²SCAN+U (U = 1.7 eV on Mn and 3 eV on W)", "before_relaxation": {"source": "a calculated one from the Alexandria database", "space_group": "R3", "cell": {"a": 5.325, "c": 14.225}, "sites": [["Zn", "3a", 0, 0, 0], ["Zn", "3a", 0, 0, 0.4633], ["Mn", "3a", 0, 0, 0.711], ["W", "3a", 0, 0, 0.2126], ["O", "9b", 0.0137, 0.7009, 0.2818], ["O", "9b", 0.0483, 0.3751, 0.7859]]}}, "values": {"formation_energy_eV_per_atom": -1.969, "energy_above_hull_meV_per_atom": 68, "band_gap_eV": 2.31, "gap_is_direct": true, "least_direct_gap_eV": 2.31, "density_g_per_cm3": 6.98, "volume_Å3_per_atom": 11.08, "magnetic_order": "antiferromagnetic", "kind_of_order_is_decided_in_this_method": true, "net_moment_μB_per_formula_unit": 0.0, "band_gap_with_spin_orbit_eV": 2.23, "dimensions_of_bonding": 3, "is_polar": true, "nearest_neighbours_Å": {"W–O": 1.85, "Zn–O": 1.91, "Mn–O": 2.11}, "neighbours": {"Zn1": "6 O (3 at 2.03 and 3 at 2.20 Å) [ZnO₆ octahedron, angles 73 to 106°]", "Zn2": "6 O (3 at 1.91 and 3 at 2.68 Å) [3 more O at 3.11 Å]", "Mn": "6 O (3 at 2.11 and 3 at 2.26 Å) [MnO₆ octahedron, angles 85 to 100°]", "W": "6 O (3 at 1.85 and 3 at 2.02 Å) [WO₆ octahedron, angles 80 to 98°]", "O1": "1 W at 1.85 Å, 2 Zn at 2.03 and 2.68 Å and 1 Mn at 2.26 Å", "O2": "2 Zn at 1.91 and 2.20 Å, 1 W at 2.02 Å and 1 Mn at 2.11 Å"}, "shortest_distances_of_other_pairs_Å": {"Zn–W": 2.96, "Zn–Mn": 3.09, "Zn–Zn": 3.55, "Mn–W": 3.82}, "lowest_mixture_of_other_formulas": [{"formula": "MnWO4", "space_group": "P2/c", "share_of_atoms": 0.6, "formation_energy_eV_per_atom": -2.255, "structure_is_from": "the Materials Project"}, {"formula": "ZnO", "space_group": "P6_3mc", "share_of_atoms": 0.4, "formation_energy_eV_per_atom": -1.71, "structure_is_from": "the Materials Project"}], "energy_above_that_mixture_meV_per_atom": 68}, "notes_on_the_results": {"notes": ["Through its 6 O, Zn1 shares a face with 1 W, edges with 3 Mn, and corners with 6 Zn (Zn–O–Zn 119 to 122°) and 3 W. Through its 6 O, Zn2 shares a face with 1 Mn, edges with 3 W, and corners with 6 Zn (Zn–O–Zn 119 to 122°) and 3 Mn. Through its 6 O, Mn shares a face with 1 Zn, edges with 3 Zn, and corners with 3 Zn and 6 W. Through its 6 O, W shares a face with 1 Zn, edges with 3 Zn, and corners with 3 Zn and 6 Mn.", "Another structure of this formula, one from the Materials Project in space group P2_1/c, lies 32 meV per atom above the crystal.", "Occupations of the d shells' natural orbitals, out of 1 for each spin, with U = 1.7 eV on Mn and 3 eV on W: Mn, majority 1.00 × 3, 0.97 × 2 and minority 0.09 × 2, 0.03 × 3; W, 0.39 × 2, 0.34 × 3 in both spins."]}, "run_times": {"relaxation_and_ground_state": ["The learned potential PET-OMat, first guess at the structure, which DFT may not use (10 atoms): 12 s on 4 vCPUs (AMD EPYC).", "r²SCAN+U single point, 6 runs (spin-polarised): from 16 s (10 atoms, 4×4×4 k-mesh, light settings) to 41 s (10 atoms, 7×7×7 k-mesh) on 4 vCPUs (Intel Xeon), summing to 2.9 min.", "r²SCAN+U single point, 2 runs (spin-polarised): 18 s (10 atoms, 392 k-points) and 19 s (20 atoms, 196 k-points) on 16 vCPUs (Intel Xeon).", "r²SCAN+U relaxation (10 atoms, 98 k-points, spin-polarised, 9 steps): 11 s on 16 vCPUs (Intel Xeon).", "r²SCAN+U single point with band energies, 2 runs (20 atoms, 196 k-points, spin-polarised): 25 s (bands at 25 k-points) and 41 s (bands at 47 k-points) on 16 vCPUs (Intel Xeon).", "r²SCAN+U single point with band energies (20 atoms, 32 k-points, bands at 9 k-points, spin-polarised): 27 s on 4 vCPUs (Intel Xeon).", "r²SCAN+U+SOC single point with band energies (20 atoms, 32 k-points, bands at 9 k-points): 33 s on 16 vCPUs (Intel Xeon).", "Together these used 53 vCPU-minutes."]}}